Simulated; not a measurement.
{"formula": "Ag2HgSnTe2S2", "space_group": "C2", "property": "spin–orbit splittings at the band edges", "method": {"name": "r²SCAN with spin–orbit coupling", "program": "dft", "known_error": "In our tests on 11 semiconductors with no atom heavier than tellurium, r²SCAN's split-off energies were typically 5% under the measured ones (in Carrier and Wei, arXiv:cond-mat/0403409), while its gaps are usually too narrow, and its spin splittings have had only one test against measurement (Sakano et al., arXiv:1205.3005)."}, "notes": ["The bands, and so the gap, were made self-consistent with spin–orbit coupling, with no atom moved.", "Coordinates of k are in the reciprocal axes of the conventional cell.", "The remaining notes are on the crystal's structure and ground state.", "The ground state's two gaps alone don't show whether spin–orbit coupling has inverted the bands.", "r²SCAN+rVV10 puts Cu's and Ag's filled d levels too high, so such a compound's gap is typically 0.6 to 1.1 eV too narrow, and can close."], "caution": "Some of these results are doubtful; see the notes after them.", "structure": {"cell": {"a": 13.695, "b": 6.025, "c": 6.037, "beta": 115.1}, "sites": [["Ag", "4c", 0.247, 0, 0.3164], ["Hg", "2a", 0, 0.5451, 0], ["Sn", "2b", 0, 0.0584, 0.5], ["Te", "4c", 0.1405, 0.7852, 0.8666], ["S", "4c", 0.1143, 0.2687, 0.3588]], "relaxed_in": "r²SCAN+rVV10", "starting_structure": "a calculated one from the Open Quantum Materials Database"}, "values": {"r²SCAN_gap_without_the_coupling_eV": 0.24, "r²SCAN_gap_with_the_coupling_eV": 0.17, "valence_top_at": "near k = (0.13, 0, −0.05)", "conduction_bottom_at": "near k = (0.01, 0, 0.01)", "valence_spin_splitting_meV": 47, "conduction_spin_splitting_meV": 39, "conduction_spin_splitting_coefficient_α_eV_Å": 1.7}, "ground_state": {"method": "r²SCAN+rVV10", "program": "dft", "energy_above_hull_meV_per_atom": 59, "magnetic_order": "none"}, "notes_on_the_results": {"notes": ["In so narrow a gap the coupling may have inverted the bands, which this calculation doesn't check.", "r²SCAN's gap with the coupling, 0.17 eV, is well under HSE06's with spin–orbit coupling, 0.55, which can make the spin splittings many times too large.", "Without the coupling, neither edge is a threefold level that lies clear of the other bands, so no split-off energy is given.", "Spins at the valence edge: the band's two branches lie 47 meV apart. The edge lies 0.063 Å⁻¹ from Γ, where time reversal makes them meet, and 53 meV higher than the band there. That is more than the splitting, so the edge has been moved by something else, and no linear coefficient describes it. Close to Γ the band's branches part by 2αk, with α of 2.41 eV Å roughly along [1 0 3], 0.58 along [0 1 0], and 0.35 at right angles to both, which doesn't count as the edge's.", "Spins at the conduction edge: the band's two branches lie 39 meV apart. The edge lies 0.012 Å⁻¹ from Γ, where time reversal makes them meet, and 13 meV lower than the band there. Near Γ they part by 2αk, with a linear coefficient α of 1.68 eV Å roughly along [1 0 3] and 0.65 across it. The spins mix Rashba's pattern with a radial one. Their component along any one axis makes up at most 81% of their squared length, with each direction of k weighted by its splitting squared. By the same measure, Rashba's pattern makes up 73%."]}, "run_times": {"this_property": ["r²SCAN single point, 2 runs (8 atoms): 6 s (48 k-points) and 18 s (200 k-points) on 4 vCPUs (AMD EPYC).", "r²SCAN single point with band energies (8 atoms, 96 k-points, bands at 194 k-points): 19 s on 16 vCPUs (AMD EPYC).", "r²SCAN single point with band energies, 3 runs (8 atoms, 96 k-points): from 13 s (bands at 6 k-points) to 19 s (bands at 16 k-points) on 4 vCPUs (AMD EPYC), summing to 48 s.", "r²SCAN+SOC single point with band energies (8 atoms, 75 k-points, with a search for the band edges over many further k-points): 37 s on 16 vCPUs (AMD EPYC).", "Together these used 20 vCPU-minutes."]}}